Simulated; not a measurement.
{"formula": "SrTe", "space_group": "Fm-3m", "property": "the elastic constants, and the bulk, shear and Young's moduli", "method": {"name": "small strains, starting from the crystal as relaxed in AM05", "program": "VASP 6.6.1", "run_in": "AM05", "as_run": ["VASP strained the relaxed crystal, in AM05."], "in_general": "The cell is strained slightly along each independent direction, its atoms are relaxed, and the elastic constants are read from the stresses, in the ground state's own method and magnetic order. The moduli are Hill's means for a dense polycrystal at 0 K. They say how a perfect crystal gives at first, and nothing of when it yields or breaks. Our DFT code, VASP or ABINIT gives the forces and stresses, and our own scripts fit the constants to them. Outside our DFT code they also relax the atoms, and they correct VASP's stress for its cutoff."}, "notes": ["VASP strained the relaxed crystal, in AM05."], "structure": {"cell": {"a": 6.644}, "sites": [["Sr", "4a", 0, 0, 0], ["Te", "4b", 0.5, 0.5, 0.5]], "relaxed_in": "AM05", "starting_structure": "a calculated one from the Materials Project"}, "values": {"bulk_modulus_in_GPa": 34, "shear_modulus_in_GPa": 21, "Young's_modulus_in_GPa": 52}, "notes_on_the_results": {"notes": ["Elastic constants in GPa (atoms relaxed under strains of about 1%): C₁₁ = 79.7, C₁₂ = 10.5, C₄₄ = 14.9.", "A polycrystal, by Hill's mean: bulk modulus 33.6 GPa, shear modulus 21.1 GPa, Young's modulus 52.2 GPa, Poisson's ratio 0.24."]}, "run_times": {"this_calculation": ["The learned potential PET-OMat, finite-difference Hessian to precondition DFT's relaxation, 2 runs (2 atoms): 1 s each on 4 vCPUs (AMD EPYC).", "VASP, AM05 relaxation in a fixed cell for the elastic constants, 2 runs (2 atoms, 6×6×6 k-mesh, 1 step): 15 to 16 s each on 16 vCPUs.", "Together these used 8.4 vCPU-minutes."]}}